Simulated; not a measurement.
{"formula": "Cu2AlSe2S", "space_group": "Cc", "property": "Bader charges", "method": {"name": "r²SCAN, with Bader's analysis of the density", "program": "our DFT code", "known_error": "In our tests on over 100 crystals, our DFT code's and VASP's mean charges of an element differed by 0.01 e in the median, and by about 0.3 e at most, in perchlorates, where our DFT code's match a calculation with all the electrons."}, "notes": ["Sites are numbered by element in the order of the structure's list, and are given only where an element's atoms differ by 0.05 e or more.", "A Bader charge is not an oxidation state: in a salt it's usually smaller, and in an alloy it also counts how the atoms share the space.", "Our own script averages the atoms' charges, and gives any maximum of the density on a bond between two like atoms of a non-metal or metalloid to those atoms.", "Electrons between the atoms, as in an electride, count as an atom's unless the density has a maximum there."], "values": {"mean_charges_e": {"Cu": 0.53, "Al": 2.24, "Se": -1.1, "S": -1.11}, "charges_of_unlike_sites_e": {"Se1": -1.25, "Se2": -0.94}, "mean_basin_volumes_Å3": {"Cu": 14.1, "Al": 6.1, "Se": 30.4, "S": 25.6}}, "structure": {"cell": {"a": 6.673, "b": 11.565, "c": 6.614, "beta": 108.83}, "sites": [["Cu", "4a", 0, 0.091, 0], ["Cu", "4a", 0.0324, 0.2493, 0.4837], ["Al", "4a", 0.0195, 0.4101, 0.0085], ["Se", "4a", 0.389, 0.0853, 0.1226], ["Se", "4a", 0.3967, 0.4146, 0.1218], ["S", "4a", 0.3915, 0.2482, 0.6235]], "relaxed_in": "r²SCAN", "starting_structure": "a calculated one from the Open Quantum Materials Database"}, "ground_state": {"method": "r²SCAN", "program": "our DFT code", "energy_above_hull_meV_per_atom": 18, "magnetic_order": "none"}, "run_times": {"this_property": ["Our DFT code, r²SCAN single point with Bader charges (12 atoms, 420 k-points): 37 s on 16 vCPUs (AMD EPYC)."]}}